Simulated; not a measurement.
{"formula": "KZrSnF7", "space_group": "Pmna", "property": "spin–orbit splittings at the band edges", "method": {"name": "r²SCAN with spin–orbit coupling", "program": "dft", "known_error": "In our tests on 11 semiconductors with no atom heavier than tellurium, r²SCAN's split-off energies were typically 5% under the measured ones (in Carrier and Wei, arXiv:cond-mat/0403409), while its gaps are usually too narrow, and its spin splittings have had only one test against measurement (Sakano et al., arXiv:1205.3005)."}, "notes": ["The bands, and so the gap, were made self-consistent with spin–orbit coupling, with no atom moved.", "The crystal has an inversion, which with time reversal keeps every level twofold, so no band's spins are split.", "Coordinates of k are in the reciprocal axes of the conventional cell.", "The remaining notes are on the crystal's structure and ground state.", "The gap of a halide in r²SCAN is typically 25 to 35% too narrow, by our tests."], "structure": {"cell": {"a": 8.356, "b": 5.949, "c": 12.428}, "sites": [["K", "4g", 0.25, 0.2875, 0.25], ["Zr", "4h", 0, 0.2493, 0.5851], ["Sn", "4h", 0, 0.2601, 0.9078], ["F", "4e", 0.3559, 0, 0], ["F", "4h", 0, -0.0019, 0.6933], ["F", "4h", 0, 0.3729, 0.4275], ["F", "4h", 0, 0.3828, 0.0836], ["F", "4h", 0, 0.403, 0.7413], ["F", "8i", 0.2343, 0.346, 0.6087]], "relaxed_in": "r²SCAN", "starting_structure": "a measured one from the Crystallography Open Database"}, "values": {"r²SCAN_gap_without_the_coupling_eV": 4.35, "r²SCAN_gap_with_the_coupling_eV": 4.34, "valence_top_at": "Γ", "conduction_bottom_at": "near k = (0.33, 0.5, 0)", "valence_spin_splitting_meV": 0, "valence_spin_splitting_coefficient_α_eV_Å": 0, "conduction_spin_splitting_meV": 0, "conduction_spin_splitting_coefficient_α_eV_Å": 0}, "ground_state": {"method": "r²SCAN", "program": "dft", "energy_above_hull_meV_per_atom": 0, "magnetic_order": "none"}, "notes_on_the_results": {"notes": ["Without the coupling, neither edge is a threefold level that lies clear of the other bands, so no split-off energy is given."]}, "run_times": {"this_property": ["r²SCAN+SOC single point with band energies (40 atoms, 16 k-points, with a search for the band edges over many further k-points): 29 s on 16 vCPUs (AMD EPYC)."]}}